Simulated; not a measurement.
{"formula": "Cs4KCr3Cl12", "space_group": "I4/mmm", "property": "relaxed structure and formation energy", "method": {"name": "r²SCAN+U+rVV10 (U = 1 eV on Cr)", "program": "dft", "known_error": "On oxides and halides with a U in our tests, it missed measured formation enthalpies by 0.03 eV per atom and volumes by 2% on average. Its competing phases and elements may have used any of our builds. Put on one zero, their energies agreed within 0.13 meV per atom in nine of ten, but about one magnetic run in fifty ended in another state."}, "notes": ["A learned potential took the relaxation's first steps, and DFT finished it. No distortion of lower symmetry was looked for, except any that an order of spins or orbitals brings, so the crystal may be unstable against one.", "The hull is built from a list of measured and predicted phases of these elements, in the same method. Most of those were relaxed by a learned potential and then loosely by DFT, which in a few left the potential's cell as it was.", "The energies of the metals with a U, and of O₂, F₂ and Cl₂, each have a shift that is fitted to measured formation enthalpies.", "A label such as Cr1 counts that element's sites, in the structure's order.", "The formation energy is relative to bcc Cs, bcc K, Cr's fitted energy and Cl₂'s fitted energy.", "Our list of phases has no other structure of this formula, so none was compared.", "In our tests on five chlorides and bromides, the gap in r²SCAN with a U was up to 1.5 eV too narrow.", "r²SCAN+U+rVV10 can choose the wrong magnetic order, or give one to a crystal that really has none.", "With a U, an order of the d orbitals can distort a crystal far more than it really does."], "caution": "Some of these results are doubtful; see the notes after them.", "values": {"formation_energy_eV_per_atom": -1.894, "energy_above_hull_meV_per_atom": 8, "band_gap_eV": 0.29, "density_g_per_cm3": 3.48, "volume_Å3_per_atom": 27.53, "magnetic_order": "ferromagnetic", "kind_of_order_is_decided_in_this_method": true, "net_moment_μB_per_formula_unit": 11.0, "dimensions_of_bonding": 3, "is_polar": false, "nearest_neighbours_Å": {"Cr–Cl": 2.31, "K–Cl": 2.81, "Cs–Cl": 3.65}, "neighbours": {"Cs": "12 Cl (8 at 3.65, 2 at 3.67 and 2 at 3.68 Å) [CsCl₁₂ cuboctahedron]", "K": "6 Cl (2 at 2.81 and 4 at 2.87 Å) [KCl₆ octahedron]", "Cr1": "6 Cl (2 at 2.31 and 4 at 2.45 Å) [CrCl₆ octahedron]", "Cr2": "6 Cl (2 at 2.32, 2 at 2.56 and 2 at 2.74 Å) [CrCl₆ octahedron, uneven bonds]", "Cl1": "2 Cr at 2.56 Å (180° apart) and 4 Cs at 3.67 Å", "Cl2 and Cl3": "1 Cr at 2.31 to 2.32 Å, 1 K at 2.81 to 2.87 Å and 4 Cs at 3.65 to 3.68 Å", "Cl4": "2 Cr at 2.45 and 2.74 Å (180° apart) and 4 Cs at 3.65 Å"}, "lowest_mixture_of_other_formulas": [{"formula": "CsCrCl3", "space_group": "C2/c", "share_of_atoms": 0.5, "formation_energy_eV_per_atom": -1.8, "structure_is_from": "the Materials Project"}, {"formula": "Cs2KCrCl6", "space_group": "Fm-3m", "share_of_atoms": 0.5, "formation_energy_eV_per_atom": -2.004, "structure_is_from": "the Materials Project"}], "energy_above_that_mixture_meV_per_atom": 8}, "structure": {"cell": {"a": 10.37, "c": 10.238}, "sites": [["Cs", "8f", 0.25, 0.25, 0.25], ["K", "2a", 0, 0, 0], ["Cr", "2b", 0, 0, 0.5], ["Cr", "4c", 0, 0.5, 0], ["Cl", "4d", 0, 0.5, 0.25], ["Cl", "4e", 0, 0, 0.2747], ["Cl", "8i", 0.2765, 0, 0], ["Cl", "8j", 0.2642, 0.5, 0]], "relaxed_in": "r²SCAN+U+rVV10 (U = 1 eV on Cr)", "before_relaxation": {"source": "a calculated one from the Alexandria database", "space_group": "Im-3m", "cell": {"a": 10.47}, "sites": [["Cs", "8c", 0.25, 0.25, 0.25], ["K", "2a", 0, 0, 0], ["Cr", "6b", 0, 0.5, 0.5], ["Cl", "12d", 0.25, 0, 0.5], ["Cl", "12e", 0.2789, 0, 0]]}}, "notes_on_the_results": {"notes": ["The crystal's relaxation began in space group Im-3m with 20 atoms in the primitive cell, and didn't keep that symmetry.", "Through its 6 Cl, each Cr shares corners with 4 Cr (Cr–Cl–Cr 180°). That count leaves out Cs and K.", "The gap depends on the magnetic order: on the k-points of the final runs in r²SCAN+U+rVV10, an order with opposed spins at +8.2 meV per Cr has a gap about 0.7 eV wider than the given order's.", "Occupations of the d shells' natural orbitals, out of 1 for each spin, with U = 1 eV on Cr: Cr2, majority 0.99 × 3, 0.90, 0.29 and minority 0.17, 0.08, 0.06, 0.05, 0.03; Cr1, majority 0.99 × 3, 0.49, 0.39 and minority 0.23, 0.18, 0.08 × 2, 0.06.", "The electrons with a U may settle in several states, and this is the lowest that a search found in this cell. The orbitals with a U have less symmetry than the starting structure, and the atoms were free to follow.", "Whether the band gap is direct is left open, since the calculated cell is nearly 4 copies of a smaller one, whose bands it folds together."]}, "run_times": {"relaxation_and_ground_state": ["The learned potential PET-OMat, first guess at the structure, which DFT may not use (20 atoms): 12 s on 4 vCPUs (AMD EPYC).", "r²SCAN+U+rVV10 single point, 4 runs (20 atoms, 3×3×3 k-mesh, spin-polarised): 20 to 32 s each on 4 vCPUs (Intel Xeon), summing to 1.7 min.", "r²SCAN+U+rVV10 single point, 20 runs (spin-polarised): from 10 s (20 atoms, 4×4×4 k-mesh, light settings) to 2.0 min (80 atoms, 16 k-points, light settings) on 16 vCPUs, summing to 15 min.", "r²SCAN+U+rVV10 search for the lowest filling of the orbitals, 2 runs (20 atoms, spin-polarised, light settings): 41 s (2×2×2 k-mesh) and 62 s (4 k-points) on 4 vCPUs (Intel Xeon).", "r²SCAN+U+rVV10 search for the lowest filling of the orbitals (80 atoms, 2 k-points, spin-polarised, light settings): 2.4 min on 16 vCPUs (Intel Xeon).", "r²SCAN+U+rVV10 relaxation, 7 runs (spin-polarised): from 19 s (20 atoms, 32 k-points, 6 steps) to 6.6 min (80 atoms, 64 k-points, 5 steps) on 16 vCPUs (Intel Xeon), summing to 13 min.", "r²SCAN+U+rVV10 single point with band energies, 5 runs (20 atoms, 72 k-points, spin-polarised): from 15 s (bands at 35 k-points) to 78 s (bands at 58 k-points) on 16 vCPUs, summing to 3.1 min.", "Together these used 9.3 vCPU-hours."]}}